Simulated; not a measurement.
{"series": "MoI* + H* → Mo* + HI*, on the clean faces of conductors", "what_changes": "the face", "about": "These values are gathered from the members' own records, and the series may have further members that aren't given here. A pair of members is compared in the methods that have both. The methods disagree on it if two put it in opposite orders, each by more than any stated margin, and it's otherwise too close to tell if one is within that margin. Signs are counted likewise. A percentage is null where the mean size is within the margin. Agreement between methods doesn't show that they're right.", "quantities": [{"quantity": "the reaction's energy, in eV", "methods_and_checks": ["Plane-wave PAW DFT. rev-vdW-DF2 made the structures and vibrations, from starts that learned potentials proposed, and r²SCAN+rVV10, optB88-vdW and RPBE are single points on those structures. optB88-vdW is close kin to rev-vdW-DF2, so their agreement shows little, and RPBE has no dispersion, so it binds large fragments too weakly. A star marks what is adsorbed. Each fragment is alone in its cell on a clean face, where a film that grows is crowded and rough. Energies are electronic, with no zero-point energy unless they say so. Against 9 binding energies of H, O and small molecules on Ru, Rh and Ir, derived from measurements, the mean absolute error was 0.33 eV (29% of the mean size) in rev-vdW-DF2, 0.49 (43%) in r²SCAN+rVV10, 0.33 (29%) in optB88-vdW and 0.29 (25%) in RPBE. In rev-vdW-DF2, all of them were too strong. RPBE's error is mostly that of NH₃ and two alkanes, which it binds too weakly or not at all. In rev-vdW-DF2, 7 differences between them of over 0.2 eV (0.61 on average) were 25% off, and 100% had the right sign. So rev-vdW-DF2 missed our pass mark (0.2 eV and 25%, with differences under 50% off and 85% right in sign). Trends between faces are barely tested. No measured case had a halogen, a precursor or a large ligand, or was on Mo or a compound. In all 26 whole reactions that were checked against tabulated enthalpies (of metal halides, carbonyls and RuO₄), all four methods put the way from the gaseous precursor to the film too far uphill, by a mean 1.6 to 1.9 eV a molecule (47% to 57% of the mean size). Their spread doesn't show this error, and how it's shared among the steps is unknown."], "members": [{"member": "Mo(110)", "rev-vdW-DF2": 2.33, "r²SCAN+rVV10": 2.55, "optB88-vdW": 2.32, "RPBE": 2.22}, {"member": "Mo(111)", "rev-vdW-DF2": 2.32, "r²SCAN+rVV10": 2.57, "optB88-vdW": 2.34, "RPBE": 2.32}, {"member": "Mo(321)", "rev-vdW-DF2": 2.55, "r²SCAN+rVV10": 2.85, "optB88-vdW": 2.57, "RPBE": 2.59}, {"member": "Mo₃Si(110)", "rev-vdW-DF2": 1.71, "r²SCAN+rVV10": 1.87, "optB88-vdW": 1.71, "RPBE": 1.78}, {"member": "Mo₅Si₃(110)", "rev-vdW-DF2": 2.6, "r²SCAN+rVV10": 2.76, "optB88-vdW": 2.62, "RPBE": 2.52}, {"member": "hexagonal MoSi₂(10-11)", "rev-vdW-DF2": 2.31, "r²SCAN+rVV10": 2.77, "optB88-vdW": 2.28, "RPBE": 2.31}, {"member": "tetragonal MoSi₂(110)", "rev-vdW-DF2": 1.76, "r²SCAN+rVV10": 1.94, "optB88-vdW": 1.78, "RPBE": 1.71}, {"member": "tetragonal MoSi₂(112)", "rev-vdW-DF2": 2.51, "r²SCAN+rVV10": 2.74, "optB88-vdW": 2.55, "RPBE": 2.55}, {"member": "β-Mo₂N(001)", "rev-vdW-DF2": 2.21, "r²SCAN+rVV10": 2.53, "optB88-vdW": 2.19, "RPBE": 2.13}]}, {"quantity": "the barrier, as the rise from the reactants to the highest of them, the top and the products, in eV"}]}